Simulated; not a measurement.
{"molecule": "IrCp2", "what": "How bis(cyclopentadienyl)iridium ionises, takes up an electron and breaks into ions, in the gas", "formula": "C10H10Ir", "ligands": {"Cp": "cyclopentadienyl"}, "about": "Each species is calculated as one molecule in vacuum, in its lowest form found. Molecules are chosen to fill series, and some have never been made.", "series": ["The ions of MCp2, in the gas", "The ions of IrX2, in the gas", "Ions by the loss of Cp from MCp2, in the gas", "Ions by the loss of X from IrX2, in the gas"], "method": {"program": "PySCF 2.15.1, with density fitting. Our own code converges most of its orbitals, by direct minimisation, moves the atoms, and does some of its sums in a faster order.", "structures": "Relaxed in ωB97X-D3(BJ) and def2-TZVP (def2-SVP on C and H past 12 atoms), with core potentials beyond Kr, and with diffuse s and p functions for an anion. Differences of its forces gave the harmonic vibrations. Hirshfeld's charges and spins rest on spherical, spin-restricted Hartree–Fock atoms in their ground configurations, with fractional fillings.", "search": "A neutral's shapes, conformers and spins were searched with the learned potential OrbMol-v2, and then with DFT. Each ion was relaxed in its likely spins, first in def2-SVP, from the neutral's structure, from forms that the potential proposed and, with up to 8 atoms, from stretched and bent ones. It's the lowest form that any start reached, even if its bonds changed. Other isomers weren't searched for, and may lie lower.", "energies": "Differences of single points on those structures, with all electrons and scalar relativity (X2C), in x2c-TZVPPall with diffuse s, p and d functions (on H, x2c-TZVPall with a diffuse s). Each electronic state is the lowest found in ωB97X-D3(BJ), and the other methods start from it. Open shells are unrestricted, and so is a singlet where that was found to lower it. The main method is ωB97M-V, whose VV10 term is added after convergence, and B2GP-PLYP is a double hybrid. Each species has the spin that is lowest in ωB97M-V, unless all three other functionals put another lower. PBE0, and r²SCAN more so, tend to spread a hole or an extra electron too widely, which makes such ions too stable. An anion counts only if it holds its electron, in ωB97M-V and at its own structure, since the energy of one that doesn't depends on the basis.", "shared_terms": "Every method's value includes the same spin–orbit shift, from two-component X2C with Boettger's screening, in a split-valence basis, with 30% exact and 70% non-collinear Slater exchange, whose spin part is scaled where a transition metal's spin would otherwise change. In tests that scaling itself lowered a state by up to 0.14 eV (2% of an ionisation energy), and which states had it isn't recorded. The shift can also miss much of a degenerate level's lowering, which matters most in small radicals of heavy metals. Adiabatic values and thresholds are for 0 K, with the same unscaled zero-point energies. Vertical ones have none. An affinity is positive where the anion lies below the neutral.", "neutrals_whose_search_was_refined_in_PBE0-D3(BJ)_in_dft": ["IrCp", "Cp"]}, "checks_against_measurements": ["On 24 measured vertical ionisation energies of transition metals' compounds (d⁰ and d¹⁰ halides and oxides, metallocenes and two carbonyls), ωB97M-V is off by a mean of 0.22 eV (2.3%), which passes the limit of 5% that was set beforehand, as do its trends. It had no case like this one, so this counts as unchecked.", "On 23 measured adiabatic ionisation energies of transition metals' compounds (small oxides, carbonyls, Cp compounds and three monofluorides), ωB97M-V is off by a mean of 0.22 eV (2.9%), which passes the limit of 5% that was set beforehand, as do its trends. It had no case like this one, so this counts as unchecked.", "On 36 measured adiabatic electron affinities of transition metals' compounds (mostly oxides and carbonyls, with only two halides), ωB97M-V is off by a mean of 0.20 eV (9.8%), which passes the limit of 12% that was set beforehand, as do its trends. It had no case like this one, so this counts as unchecked.", "On 14 measured vertical detachment energies (two thirds of them of metal halides' closed-shell anions), ωB97M-V is off by a mean of 0.13 eV (2.7%), but that is too few to judge. It gave no value for 1 more. Its mean signed error is -2.0%, and its largest is 0.22 eV. Its differences between related molecules are 17% off, and 5 of the 5 that are clearly not zero have the right sign. The other methods' mean errors are PBE0-D3(BJ) 11.1% on 14, r²SCAN-D4 15.0% on 14, B2GP-PLYP-D3(BJ) 5.4% on 14, CCSD(T) 1.2% on 14.", "On 16 measured thresholds of dissociative ionisation (of halomethanes, three hydrides and three carbonyls), ωB97M-V is off by a mean of 0.25 eV (2.1%), which passes the limit of 3% that was set beforehand, as do its trends. It had no case like this one, so this counts as unchecked.", "Vertical affinities and the other thresholds have no check of their own."], "check_of_the_search": "120 of these molecules, of up to 25 atoms, were drawn at random and calculated again from other starts, with twice the search. Of 63 main-group ones, 59 kept their ionisation energies and adiabatic affinity within 0.05 eV (about 0.5% of an ionisation energy), and in 1 a value changed by over 0.2 eV or only one search found the ion. Of 57 with a transition metal, 54 kept their ionisation energies and adiabatic affinity within 0.05 eV (about 0.5% of an ionisation energy), and in none a value changed by over 0.2 eV or only one search found the ion.", "check_in_a_second_code": "Psi4 1.11 repeated ωB97M-V's single points for 56 small molecules drawn at random, from its own first guess and with no search for the electronic state. Of 99 adiabatic ionisation energies and affinities, 88 agree within 0.02 eV (about 0.2% of an ionisation energy, or 1% of an affinity), and 9 differ by over 0.1 eV. In 8 of those Psi4's total energies are the higher, as they would be if it stopped in a higher state. The median difference is 0.3 meV. ", "ionisation": {"vertical_ionisation_energy": {"eV": {"ωB97M-V": 4.52, "PBE0-D3(BJ)": 4.52, "r²SCAN-D4": 4.54, "B2GP-PLYP-D3(BJ)": 4.37}, "agreement": "They agree on its sign, and span 0.17 eV (4% of ωB97M-V's).", "of_which_eV": {"spin–orbit": 0.0}}, "adiabatic_ionisation_energy": {"eV": {"ωB97M-V": 4.05, "PBE0-D3(BJ)": 4.01, "r²SCAN-D4": 4.1, "B2GP-PLYP-D3(BJ)": 3.93}, "agreement": "They agree on its sign, and span 0.17 eV (4% of ωB97M-V's).", "of_which_eV": {"zero-point": 0.16, "spin–orbit": 0.0}}, "the_ion's_relaxation_from_the_neutral's_structure_in_ωB97M-V_eV": -0.63, "the_orbital_that_is_emptied_in_ωB97M-V": {"percent_on": {"C 2p": 52, "Ir 5d": 44}, "rms_radius_Å": 2.1, "without_that_electron_it_is_a": "singlet"}}, "attachment": {"adiabatic_electron_affinity": {"eV": {"ωB97M-V": 0.38, "PBE0-D3(BJ)": 0.43, "r²SCAN-D4": 0.51, "B2GP-PLYP-D3(BJ)": 0.58}, "agreement": "They agree on its sign, and span 0.20 eV (53% of ωB97M-V's).", "of_which_eV": {"zero-point": 0.05, "spin–orbit": -0.01}}, "anion's_vertical_detachment_energy": {"eV": {"ωB97M-V": 1.31, "PBE0-D3(BJ)": 1.23, "r²SCAN-D4": 1.19, "B2GP-PLYP-D3(BJ)": 1.39}, "agreement": "They agree on its sign, and span 0.20 eV (15% of ωB97M-V's).", "of_which_eV": {"spin–orbit": -0.04}}, "the_extra_electron's_orbital_in_the_relaxed_anion_in_ωB97M-V": {"percent_on": {"C 2p": 49, "Ir 5d": 43}, "rms_radius_Å": 2.1, "without_that_electron_it_is_a": "doublet"}, "notes": ["At the neutral's structure, IrCp2⁻ isn't bound in these calculations, so no vertical affinity is given."]}, "breaking": {"a_threshold_is": "The least energy that an electron has to bring, for two parts at rest in their lowest forms. An ion can appear later than that, since no barrier or rate of breaking is calculated, and attachment happens only at the molecule's resonances, which aren't calculated either. A negative threshold means that the step gives out energy. To break a bond into neutrals or an ion pair, an electron usually has to excite the molecule first, which can take several eV more than the energy given. Only the breaks that are listed were calculated, and another, such as one within a ligand or the loss of H2 or HX, may need less.", "breaks": [{"parts": [{"species": "IrCp", "name": "(cyclopentadienyl)iridium", "spins": {"IrCp": "triplet", "IrCp⁺": "doublet", "IrCp⁻": "quartet"}, "in_ωB97M-V_eV": {"adiabatic ionisation energy": 6.4, "adiabatic electron affinity": 1.08}}, {"species": "Cp", "name": "cyclopentadienyl radical", "spins": {"Cp": "doublet", "Cp⁺": "triplet", "Cp⁻": "singlet"}, "in_ωB97M-V_eV": {"adiabatic ionisation energy": 8.32, "adiabatic electron affinity": 1.78}}], "thresholds": [{"bond dissociation energy at 0 K": "IrCp2 → IrCp + Cp", "eV": {"ωB97M-V": 4.57, "PBE0-D3(BJ)": 4.56, "r²SCAN-D4": 4.43, "B2GP-PLYP-D3(BJ)": 4.88}, "agreement": "They agree on its sign, and span 0.45 eV (10% of ωB97M-V's).", "of_which_eV": {"zero-point": -0.16, "spin–orbit": -0.06}}, {"dissociative ionisation": "e⁻ + IrCp2 → IrCp⁺ + Cp + 2 e⁻", "eV": {"ωB97M-V": 10.97, "PBE0-D3(BJ)": 11.0, "r²SCAN-D4": 11.02, "B2GP-PLYP-D3(BJ)": 11.23}, "agreement": "They agree on its sign, and span 0.26 eV (2% of ωB97M-V's).", "of_which_eV": {"zero-point": -0.15, "spin–orbit": -0.06}, "dissociation_energy_of_IrCp2⁺_into_these_in_ωB97M-V_eV": 6.92}, {"dissociative ionisation": "e⁻ + IrCp2 → IrCp + Cp⁺ + 2 e⁻", "eV": {"ωB97M-V": 12.89, "PBE0-D3(BJ)": 12.81, "r²SCAN-D4": 12.62, "B2GP-PLYP-D3(BJ)": 13.07}, "agreement": "They agree on its sign, and span 0.45 eV (3% of ωB97M-V's).", "of_which_eV": {"zero-point": -0.08, "spin–orbit": -0.06}, "dissociation_energy_of_IrCp2⁺_into_these_in_ωB97M-V_eV": 8.84}, {"dissociative attachment": "e⁻ + IrCp2 → IrCp⁻ + Cp", "eV": {"ωB97M-V": 3.49, "PBE0-D3(BJ)": 3.46, "r²SCAN-D4": 3.22, "B2GP-PLYP-D3(BJ)": 3.75}, "agreement": "They agree on its sign, and span 0.53 eV (15% of ωB97M-V's).", "of_which_eV": {"zero-point": -0.18, "spin–orbit": 0.02}, "dissociation_energy_of_IrCp2⁻_into_these_in_ωB97M-V_eV": 3.87}, {"dissociative attachment": "e⁻ + IrCp2 → IrCp + Cp⁻", "eV": {"ωB97M-V": 2.79, "PBE0-D3(BJ)": 2.83, "r²SCAN-D4": 2.74, "B2GP-PLYP-D3(BJ)": 3.04}, "agreement": "They agree on its sign, and span 0.30 eV (11% of ωB97M-V's).", "of_which_eV": {"zero-point": -0.16, "spin–orbit": -0.06}, "dissociation_energy_of_IrCp2⁻_into_these_in_ωB97M-V_eV": 3.17}, {"ion pair": "e⁻ + IrCp2 → IrCp⁺ + Cp⁻ + e⁻", "eV": {"ωB97M-V": 9.18, "PBE0-D3(BJ)": 9.27, "r²SCAN-D4": 9.34, "B2GP-PLYP-D3(BJ)": 9.4}, "agreement": "They agree on its sign, and span 0.22 eV (2% of ωB97M-V's).", "of_which_eV": {"zero-point": -0.14, "spin–orbit": -0.06}}]}], "notes": ["In ωB97M-V the lowest dissociative ionisation here is e⁻ + IrCp2 → IrCp⁺ + Cp + 2 e⁻, at 10.97 eV. It's the lowest in the other methods too.", "In ωB97M-V the lowest dissociative attachment here is e⁻ + IrCp2 → IrCp + Cp⁻, at 2.79 eV. It's the lowest in the other methods too."]}, "structures": [{"species": "IrCp2", "spin": "doublet", "⟨S²⟩_in_ωB97M-V": 0.76, "spins_relaxed": ["doublet", "quartet"], "starts_relaxed": {"by the learned potential": 38, "by DFT": 2}, "in_ωB97X-D3(BJ)": {"parts": [{"part": "Ir", "count": 1, "Hirshfeld_charge_e": 0.11, "Hirshfeld_spin": 0.57}, {"part": "Cp", "count": 2, "distances_Å": {"Ir–C": [2.212, 2.212, 2.246, 2.247, 2.41]}, "Hirshfeld_charge_e": -0.05, "Hirshfeld_spin": 0.21}], "angles_degrees": {"Cp–Ir–Cp": [180]}, "zero_point_energy_eV": 4.555, "atoms_Å": "Ir 0.000 0.000 0.000; C -0.305 -0.526 2.127; C -0.928 0.726 1.872; C -1.990 0.493 0.921; C -2.118 -0.910 0.703; C -0.990 -1.517 1.329; H 0.526 -0.713 2.806; H -0.667 1.685 2.318; H -2.657 1.262 0.532; H -2.825 -1.398 0.034; H -0.748 -2.579 1.313; C 0.919 -0.723 -1.877; C 0.306 0.537 -2.123; C 1.002 1.517 -1.323; C 2.126 0.899 -0.701; C 1.984 -0.503 -0.926; H 0.650 -1.676 -2.328; H -0.524 0.734 -2.799; H 0.768 2.582 -1.301; H 2.837 1.377 -0.030; H 2.646 -1.279 -0.543"}}, {"species": "IrCp2⁺", "spin": "singlet", "spins_relaxed": ["singlet", "triplet"], "starts_relaxed": {"by the learned potential": 32, "by DFT": 3}, "in_ωB97X-D3(BJ)": {"parts": [{"part": "Ir", "count": 1, "Hirshfeld_charge_e": 0.27}, {"part": "Cp", "count": 2, "distances_Å": {"Ir–C": [2.178, 2.178, 2.178, 2.178, 2.178]}, "Hirshfeld_charge_e": 0.37}], "angles_degrees": {"Cp–Ir–Cp": [180]}, "zero_point_energy_eV": 4.711, "atoms_Å": "Ir 0.000 0.000 0.000; C -0.240 -0.496 2.107; C -0.875 0.762 1.844; C -1.916 0.539 0.884; C -1.925 -0.856 0.554; C -0.889 -1.496 1.311; H 0.592 -0.662 2.791; H -0.611 1.719 2.291; H -2.583 1.298 0.474; H -2.597 -1.343 -0.151; H -0.637 -2.555 1.283; C 0.845 -0.743 -1.865; C 0.237 0.534 -2.098; C 0.915 1.502 -1.286; C 1.941 0.822 -0.550; C 1.897 -0.565 -0.908; H 0.554 -1.685 -2.330; H -0.597 0.734 -2.770; H 0.687 2.566 -1.233; H 2.630 1.279 0.159; H 2.547 -1.348 -0.518"}}, {"species": "IrCp2⁻", "spin": "singlet", "spins_relaxed": ["singlet", "triplet"], "starts_relaxed": {"by the learned potential": 44, "by DFT": 5}, "in_ωB97X-D3(BJ)": {"parts": [{"part": "Ir", "count": 1, "Hirshfeld_charge_e": 0.07}, {"part": "Cp", "count": 1, "distances_Å": {"Ir–C": [2.211, 2.211, 2.277, 2.282, 2.282]}, "Hirshfeld_charge_e": -0.43}, {"part": "Cp", "count": 1, "distances_Å": {"Ir–C": [1.995, 2.162, 2.162, 2.994, 2.994]}, "Hirshfeld_charge_e": -0.64}], "angles_degrees": {"Cp–Ir–Cp": [165]}, "zero_point_energy_eV": 4.506, "atoms_Å": "Ir 0.000 0.000 0.000; C -0.594 -0.647 2.107; C -0.957 0.725 1.857; C -1.970 0.771 0.843; C -2.105 -0.573 0.359; C -1.310 -1.455 1.174; H 0.103 -0.996 2.868; H -0.582 1.585 2.414; H -2.490 1.654 0.475; H -2.770 -0.891 -0.446; H -1.262 -2.540 1.084; C 1.692 -0.345 -0.998; C 0.666 -0.211 -2.046; C 0.798 1.157 -2.644; C 1.475 1.921 -1.759; C 1.794 1.061 -0.573; H 2.395 -1.171 -0.823; H 0.350 -1.062 -2.663; H 0.341 1.483 -3.584; H 1.681 2.994 -1.836; H 2.525 1.392 0.175"}}], "run_times": ["search over shapes, conformers and spins, with the learned potential OrbMol-v2 (21 atoms): 89 s on 4 vCPUs (Intel Xeon).", "ωB97X-D3(BJ) relaxations of a neutral species, with its vibrations, and its single points in four functionals and with spin–orbit coupling, and its ions at that structure, its Hartree–Fock orbitals and its dipole in small fields, in PySCF (21 atoms): 3,455 s on 16 vCPUs (AMD EPYC).", "search over the ions' shapes, conformers and spins, with the learned potential OrbMol-v2, 3 runs (10 to 21 atoms): 28 to 330 s each on 4 vCPUs (AMD EPYC).", "ωB97X-D3(BJ) relaxations of a cation, with its vibrations, and its single points in four functionals and with spin–orbit coupling, in PySCF (21 atoms): 1,212 s on 16 vCPUs (Intel Xeon).", "ωB97X-D3(BJ) relaxations of an anion, with its vibrations, and its single points in four functionals and with spin–orbit coupling, in PySCF (21 atoms): 2,524 s on 16 vCPUs (Intel Xeon).", "ωB97X-D3(BJ) relaxations of a neutral species, with its vibrations, and its single points in four functionals and with spin–orbit coupling, and its ions at that structure, its Hartree–Fock orbitals and its dipole in small fields, in PySCF (11 atoms): 1,460 s on 8 vCPUs (Intel Xeon).", "ωB97X-D3(BJ) relaxations of a cation, with its vibrations, and its single points in four functionals and with spin–orbit coupling, in PySCF (11 atoms): 1,008 s on 8 vCPUs (AMD EPYC).", "ωB97X-D3(BJ) relaxations of an anion, with its vibrations, and its single points in four functionals and with spin–orbit coupling, in PySCF (11 atoms): 1,280 s on 8 vCPUs (AMD EPYC).", "ωB97X-D3(BJ) relaxations of a neutral species, with its vibrations, and its single points in four functionals and with spin–orbit coupling, and its ions at that structure, its Hartree–Fock orbitals and its dipole in small fields, in PySCF (10 atoms): 519 s on 4 vCPUs (AMD EPYC).", "ωB97X-D3(BJ) relaxations of a cation, with its vibrations, and its single points in four functionals and with spin–orbit coupling, in PySCF (10 atoms): 537 s on 4 vCPUs (AMD EPYC).", "ωB97X-D3(BJ) relaxations of an anion, with its vibrations, and its single points in four functionals and with spin–orbit coupling, in PySCF (10 atoms): 441 s on 4 vCPUs (AMD EPYC)."]}